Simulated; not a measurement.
{"formula": "Ba5P2OSe", "space_group": "Cmc2_1", "property": "orbital make-up of the electronic states", "method": {"name": "r²SCAN+rVV10, with Löwdin's projections of the states", "program": "our DFT code", "known_error": "In our tests on 61 crystals, our DFT code and VASP agreed within 0.05 eV on a centre and 1 point on a share nine times in ten, but another choice of orbitals often changes a share by 10 to 60% of itself, and typically moves a centre by 0.1 eV, or by 0.3 for an early metal's d and 0.7 for a metal's p."}, "notes": ["Our DFT code projects the states on free atoms' orbitals, made orthogonal by Löwdin's method, and our own script averages over energy, so counts and shares are approximate.", "A shell's centre is the mean energy of the middle 80% of its filled states, over all its element's atoms, and its marks are the means around their 10% and 90% points. Its count includes its share of the bonds, so a formally empty shell has one too.", "What a shell has below the lowest energy that is counted, as in the 2s bands of N, O and F, is left out, so its count can be short.", "Energies are from the valence-band top, and states are counted down to −12 eV, or −17 for Ba 5p. A shell may have gaps between its marks, so its centre is a mean and needn't be a level. Weight in a distant band can pull a mark far out, and the centre too.", "The shares of the highest filled and the lowest empty state are means over any states that are degenerate with them. Those within 0.3 eV can differ, since a flatter band nearby can outweigh that state.", "The rest of the states lies in shells that aren't named, such as most elements' outer s, or in no orbital, as between the atoms. Most metals' empty p shells aren't projected on, so their neighbours' counts and shares take in part of that weight.", "The empty d shell of Ba is projected on for the shares, and not for the counts.", "The d shell of Ba is wide enough to take in part of the neighbours' states, so its weight in the filled states can be too high.", "These states are calculated without spin–orbit coupling, which would split Ba 5p and Se 4p."], "caution": "The crystal's structure or ground state is in some doubt; see the notes after the results.", "structure": {"cell": {"a": 4.667, "b": 18.431, "c": 13.383}, "sites": [["Ba", "4a", 0, 0.029, 0], ["Ba", "4a", 0, 0.1541, 0.2611], ["Ba", "4a", 0, 0.1522, 0.6201], ["Ba", "4a", 0, 0.2224, 0.9509], ["Ba", "4a", 0, 0.5003, 0.2384], ["P", "4a", 0, 0.3453, 0.5958], ["P", "4a", 0, 0.3982, 0.9458], ["O", "4a", 0, 0.0147, 0.6715], ["Se", "4a", 0, 0.328, 0.2917]], "relaxed_in": "r²SCAN+rVV10", "starting_structure": "a calculated one from the Alexandria database"}, "values": {"filled_shells": {"Ba 5p": {"electrons_per_atom": 5.9, "centre_eV": -13.15, "lower_mark_eV": -13.8, "upper_mark_eV": -12.4}, "P 3p": {"electrons_per_atom": 4.9, "centre_eV": -0.84, "lower_mark_eV": -1.4, "upper_mark_eV": -0.4}, "O 2p": {"electrons_per_atom": 5.2, "centre_eV": -2.84, "lower_mark_eV": -3.3, "upper_mark_eV": -2.4}, "Se 4p": {"electrons_per_atom": 5.3, "centre_eV": -2.47, "lower_mark_eV": -2.8, "upper_mark_eV": -1.9}}, "shares_within_0.3_eV_of_the_valence_band_top_percent": {"P 3p": 76, "Ba 5d": 16, "Se 4p": 3, "the rest": 5}, "shares_within_0.3_eV_of_the_conduction_band_bottom_percent": {"Ba 5d": 92, "P 3p": 4, "Se 4p": 1, "the rest": 3}, "shares_of_the_highest_filled_state_percent": {"P 3p": 85, "Ba 5d": 7, "Se 4p": 4, "the rest": 4}, "shares_of_the_lowest_empty_state_percent": {"Ba 5d": 95, "P 3p": 1, "O 2p": 1, "the rest": 3}}, "ground_state": {"method": "r²SCAN+rVV10", "program": "our DFT code", "energy_above_hull_meV_per_atom": 43, "magnetic_order": "none"}, "notes_on_the_results": {"notes": ["The highest energy at which Ba 5p holds most of the states is −11.94 eV, with no empty range between that and the next filled states.", "The remaining notes are on the crystal's structure and ground state.", "The crystal's relaxation moved far from the starting structure.", "At its size, the gap in r²SCAN+rVV10 is typically 20 to 40% too narrow, by our tests, and can be under half the real one."]}, "run_times": {"this_property": ["Our DFT code, r²SCAN+rVV10 single point with density of states, 2 runs (18 atoms, 147 k-points, 720-point k-mesh for the density of states): 2.6 to 2.7 min each on 16 vCPUs (AMD EPYC).", "Of these, the runs added for the analysis of the shells (methods run: r²SCAN+rVV10) used 42 vCPU-minutes.", "Of these, the runs added for the analysis of the band edges (methods run: r²SCAN+rVV10) used 43 vCPU-minutes.", "A calculation may also rest on runs that weren't added for it."]}}